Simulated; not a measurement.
{"property": "core-level binding energies and their shifts (XPS)", "surface": "bare W(110)", "species": "What this step leaves on the surface.", "step": "Dissociative adsorption, on bare W(110): MoO₂Cl₂ dissociates at its bond to O", "equation": "MoO₂Cl₂ → MoOCl₂* + O*", "notation": "A star marks what is bound to the surface.", "molecules": ["MoO₂Cl₂, dichlorodioxomolybdenum"], "structure_from": "r²SCAN+rVV10 in our DFT code relaxed it, after a search with a learned potential. In that functional the step's energy is -5.43 eV, where a negative one is downhill. That doesn't show that the step occurs, and the product may have lower forms.", "series": ["Core levels after a step on several surfaces: MoO₂Cl₂ dissociates at its bond to O, changing the surface", "Core levels after a step on bare W(110): MoO₂Cl₂ dissociates at its bond to L, changing which ligand L reacts"], "slab": "The slab was cut from the bulk crystal, with 4 atomic layers. The lowest 2 are held at the bulk's places. Here its cell has 64 W, Mo, 2 O and 2 Cl in all, on 1.13 nm², which makes 0.88 of the added species per nm².", "definition": "A binding energy is the energy that takes one electron out of that atom's core shell, with the other electrons relaxed and the nuclei held, as in the main line of an X-ray photoelectron spectrum (XPS). It counts from the Fermi level. For a shift from a gas, the clean face's work function is added. A shift is this line less the other, so that a positive one is a higher binding energy. Its initial-state part is the change in the depth of the shell's Kohn–Sham level without a hole, and its final-state part is the rest, which is negative where the hole is better screened. Satellites, multiplets and vibrations are left out.", "method": "Plane-wave PAW DFT in VASP 6.6.1, in r²SCAN, RPBE and PBEsol, all on that one structure, with a cutoff of 450 eV, real-space projectors, Gaussian smearing of 0.15 eV, a Γ-centred 3×3 mesh, and the Coulomb kernel cut off across the vacuum. The PAW files are W_sv_GW, Mo_sv, O and Cl_GW. Each energy is the difference of two self-consistent total energies, with and without the hole (ΔSCF). The hole is spherical and has no spin, and the rest of the core is frozen. The runs have no spin. The electron goes to the Fermi level. Our own classical correction, for a charge and its mirror image with the calculated dipole, takes out the repulsion of the hole's periodic images. Charges are Bader's, from critic2, and count the hole's own. They're only a rough guide to a shift, since a hole makes its atom's basin swell, and the border between two atoms of one element moves easily. So a species' gain of Bader electrons overstates what the hole draws from the slab, most of all where its atom is bonded to the surface. A bond here is a distance within about 0.4 Å of the sum of two covalent radii.", "scale": "The calculation gives only differences, so each functional is made to match one measured line of each element, which no shift depends on: Mo 3d5/2 at 227.9 eV from the Fermi level in molybdenum (as given by the X-Ray Data Booklet); Cl 2p3/2 at 207.39 eV in HCl gas (as given by Beach, 1985); O 1s at 539.9 eV in H2O gas (as given by Ozaki et al., 2016); W 4f7/2 at 31.4 eV from the Fermi level in tungsten (as given by the X-Ray Data Booklet).", "known_errors": "Our lab check was on faces of metals, clean and with atoms or small molecules. r²SCAN missed 19 measured shifts of the substrate's own top atoms by 0.07 eV on average, or 20% of their mean size (RPBE by 0.06 eV and PBEsol by 0.06 eV), and by 0.1 at most, and had the right sign in 15 of the 15 of 0.2 eV or more. It missed 34 binding energies by 0.20 eV on average, or 0.05% (RPBE by 0.26 eV and PBEsol by 0.27 eV), and by 0.7 at most. In a change of those from one species or surface to another it missed by 0.29 eV, or 23% of the changes' mean size. That met our own marks. It had no case like this one, with such a species on this sort of substrate, so these values' errors may be larger. A transition metal's own line in a compound is less sure: r²SCAN missed 6 measured shifts of Ti, Cr, Fe and Co between gases by 0.45 eV on average, or 18% (HSE06 by 0.30 eV). The scale of Mo is set in a metallic crystal, and carries over to other materials less well. On such scales r²SCAN's binding energies of gases were off from measurements by -0.1 to +0.1 eV for Sn, -1.2 to -0.3 eV for Ti, -1.1 to -0.3 eV for Cr, +0.3 to +0.4 eV for Fe and +0.2 to +0.9 eV for Co (at most 0.3%), and no other element was tested. A distance between such a line and another element's has that error too, and shifts between like compounds should be surer. On the molecules by which we chose the PAW files, r²SCAN's shifts differed on average from those of all-electron PySCF, whose whole core relaxes, by 0.17 eV for Mo (3%; 4 molecules; 0.04 eV in the final-state part alone), 0.09 eV for Cl (3%; 7 molecules; 0.03 eV in the final-state part alone), 0.03 eV for O (2%; 8 molecules; 0.05 eV in the final-state part alone) and 0.07 eV for W (1%; 4 molecules; 0.03 eV in the final-state part alone). In tests on Al, Cu or Ru, a line moved by 0.02 eV on average and 0.07 at most with the holes twice as far apart, at the same coverage (6 holes, in PBEsol); by 0.01 eV on average and 0.02 at most with a finer k-mesh (6 holes, in PBEsol); by 0.04 eV on average and 0.14 at most with a cutoff of 600 eV and exact projectors (6 holes, in r²SCAN). At the top of a tall species the holes' distance moved one by 0.11 eV. No thicker slab of a metal was tested. No shift of a surface species from a free molecule was checked against measurements, and such a one also has the error of the face's vacuum level. The lines are for this coverage, and include the field of the species in the other cells. In three PBEsol tests outside metals, a quarter of the coverage moved a line by 0.14 to 0.37 eV, or 14 to 27% of the species' change to the vacuum level. A line also depends on its structure: bonds 0.02 Å shorter moved one molecule's Hf 4f by 0.22 eV.", "substrate": {"about": "Its own lines are of a hole in a supercell of 64 atoms of the bulk crystal, at the slab's calculated lattice. The scales' crystals have lattices of their own, so even a pure metal's line can differ a little from the one that sets its scale.", "binding_energy_eV": {"W 4f7/2": {"r²SCAN": 31.39, "RPBE": 31.39, "PBEsol": 31.39}}, "clean_face's_work_function_eV": {"r²SCAN": 4.92, "RPBE": 4.68, "PBEsol": 4.92}, "work_function_with_the_species_in_r²SCAN_eV": 4.74}, "lines": [{"line": "Mo 3d5/2", "atom": "Mo1", "which_is": "Mo in Cl2MoO, bonded to O and 2 Cl, and to 2 W of the surface", "atoms_like_it_with_itself": 1, "bond_lengths_ang": {"O": [1.92], "Cl": [2.52, 2.69], "surface W": [2.45, 2.5]}, "height_over_the_clean_face's_outermost_heavy_atom_ang": 2.0, "binding_energy_eV": {"r²SCAN": 228.0, "RPBE": 227.92, "PBEsol": 227.92}, "shifts": [{"from": "free MoO2Cl2's Mo bonded to 2 O and 2 Cl", "eV": {"r²SCAN": -6.7, "RPBE": -6.55, "PBEsol": -6.31}, "initial-state_part_in_r²SCAN_eV": -2.56, "final-state_part_in_r²SCAN_eV": -4.14}], "in_r²SCAN": {"bader_charge_without_and_with_the_hole_e": [0.89, 0.52], "species'_gain_of_bader_electrons_with_the_hole": 1.25, "correction_for_the_hole's_images_already_included_eV": 0.0}}, {"line": "Cl 2p3/2", "atom": "Cl2", "which_is": "Cl in Cl2MoO, bonded to Mo, and to 2 W of the surface", "atoms_like_it_with_itself": 1, "bond_lengths_ang": {"Mo": [2.69], "surface W": [2.55, 2.65]}, "height_over_the_clean_face's_outermost_heavy_atom_ang": 2.2, "binding_energy_eV": {"r²SCAN": 198.97, "RPBE": 199.0, "PBEsol": 199.03}, "shifts": [{"from": "free MoO2Cl2's Cl bonded to Mo", "eV": {"r²SCAN": -2.66, "RPBE": -2.74, "PBEsol": -2.62}, "initial-state_part_in_r²SCAN_eV": 0.31, "final-state_part_in_r²SCAN_eV": -2.97}], "in_r²SCAN": {"bader_charge_without_and_with_the_hole_e": [-0.62, -0.1], "species'_gain_of_bader_electrons_with_the_hole": 0.63, "correction_for_the_hole's_images_already_included_eV": 0.0}}, {"line": "O 1s", "atom": "O3", "which_is": "O, bonded to 3 W of the surface", "atoms_like_it_with_itself": 1, "bond_lengths_ang": {"surface W": [2.01, 2.05, 2.1]}, "height_over_the_clean_face's_outermost_heavy_atom_ang": 1.2, "binding_energy_eV": {"r²SCAN": 530.48, "RPBE": 530.56, "PBEsol": 530.75}, "shifts": [{"from": "free MoO2Cl2's O bonded to Mo", "eV": {"r²SCAN": -3.0, "RPBE": -3.01, "PBEsol": -2.8}, "initial-state_part_in_r²SCAN_eV": -0.16, "final-state_part_in_r²SCAN_eV": -2.84}], "in_r²SCAN": {"bader_charge_without_and_with_the_hole_e": [-1.15, -0.78], "species'_gain_of_bader_electrons_with_the_hole": 0.67, "correction_for_the_hole's_images_already_included_eV": 0.0}}, {"line": "Cl 2p3/2", "atom": "Cl4", "which_is": "Cl in Cl2MoO, bonded to Mo, and to W of the surface", "atoms_like_it_with_itself": 1, "bond_lengths_ang": {"Mo": [2.52], "surface W": [2.54]}, "height_over_the_clean_face's_outermost_heavy_atom_ang": 2.6, "binding_energy_eV": {"r²SCAN": 198.61, "RPBE": 198.68, "PBEsol": 198.71}, "shifts": [{"from": "free MoO2Cl2's Cl bonded to Mo", "eV": {"r²SCAN": -3.02, "RPBE": -3.06, "PBEsol": -2.94}, "initial-state_part_in_r²SCAN_eV": -0.35, "final-state_part_in_r²SCAN_eV": -2.67}], "in_r²SCAN": {"bader_charge_without_and_with_the_hole_e": [-0.64, -0.07], "species'_gain_of_bader_electrons_with_the_hole": 0.63, "correction_for_the_hole's_images_already_included_eV": -0.02}}, {"line": "O 1s", "atom": "O5", "which_is": "O in Cl2MoO, bonded to Mo, and to W of the surface", "atoms_like_it_with_itself": 1, "bond_lengths_ang": {"Mo": [1.92], "surface W": [1.92]}, "height_over_the_clean_face's_outermost_heavy_atom_ang": 2.1, "binding_energy_eV": {"r²SCAN": 529.99, "RPBE": 530.06, "PBEsol": 530.25}, "shifts": [{"from": "free MoO2Cl2's O bonded to Mo", "eV": {"r²SCAN": -3.48, "RPBE": -3.51, "PBEsol": -3.3}, "initial-state_part_in_r²SCAN_eV": -0.5, "final-state_part_in_r²SCAN_eV": -2.98}], "in_r²SCAN": {"bader_charge_without_and_with_the_hole_e": [-1.03, -0.72], "species'_gain_of_bader_electrons_with_the_hole": 0.83, "correction_for_the_hole's_images_already_included_eV": 0.0}}, {"line": "W 4f7/2", "atom": "W6", "which_is": "surface W bonded to 10 W, and to O and Mo of the species", "atoms_like_it_with_itself": 1, "bond_lengths_ang": {"W": "2.73 to 3.16", "species O": [2.1], "species Mo": [2.5]}, "height_over_the_clean_face's_outermost_heavy_atom_ang": 0.1, "binding_energy_eV": {"r²SCAN": 31.32, "RPBE": 31.31, "PBEsol": 31.32}, "shifts": [{"from": "the substrate's own line", "eV": {"r²SCAN": -0.07, "RPBE": -0.08, "PBEsol": -0.07}, "initial-state_part_in_r²SCAN_eV": 0.03, "final-state_part_in_r²SCAN_eV": -0.1}], "in_r²SCAN": {"bader_charge_without_and_with_the_hole_e": [0.37, -0.2], "correction_for_the_hole's_images_already_included_eV": 0.0}}, {"line": "W 4f7/2", "atom": "W7", "which_is": "surface W bonded to 10 W, and to Mo and Cl of the species", "atoms_like_it_with_itself": 1, "bond_lengths_ang": {"W": "2.65 to 3.23", "species Mo": [2.45], "species Cl": [2.65]}, "height_over_the_clean_face's_outermost_heavy_atom_ang": -0.1, "binding_energy_eV": {"r²SCAN": 31.12, "RPBE": 31.14, "PBEsol": 31.15}, "shifts": [{"from": "the substrate's own line", "eV": {"r²SCAN": -0.27, "RPBE": -0.25, "PBEsol": -0.24}, "initial-state_part_in_r²SCAN_eV": -0.23, "final-state_part_in_r²SCAN_eV": -0.04}], "in_r²SCAN": {"bader_charge_without_and_with_the_hole_e": [0.11, -0.49], "correction_for_the_hole's_images_already_included_eV": 0.0}}, {"line": "W 4f7/2", "atom": "W8", "which_is": "surface W bonded to 10 W, and to O of the species", "atoms_like_it_with_itself": 3, "bond_lengths_ang": {"W": "2.68 to 3.17", "species O": [2.05]}, "height_over_the_clean_face's_outermost_heavy_atom_ang": 0.0, "binding_energy_eV": {"r²SCAN": 31.44, "RPBE": 31.42, "PBEsol": 31.43}, "shifts": [{"from": "the substrate's own line", "eV": {"r²SCAN": 0.05, "RPBE": 0.03, "PBEsol": 0.04}, "initial-state_part_in_r²SCAN_eV": 0.21, "final-state_part_in_r²SCAN_eV": -0.16}], "in_r²SCAN": {"bader_charge_without_and_with_the_hole_e": [0.32, -0.23], "range_of_the_like_atoms'_initial-state_shifts_from_this_one_eV": [-0.19, 0.22], "correction_for_the_hole's_images_already_included_eV": 0.0}}, {"line": "W 4f7/2", "atom": "W9", "which_is": "surface W bonded to 10 W, and to Cl of the species", "atoms_like_it_with_itself": 2, "bond_lengths_ang": {"W": "2.64 to 3.19", "species Cl": [2.55]}, "height_over_the_clean_face's_outermost_heavy_atom_ang": 0.1, "binding_energy_eV": {"r²SCAN": 31.24, "RPBE": 31.25, "PBEsol": 31.26}, "shifts": [{"from": "the substrate's own line", "eV": {"r²SCAN": -0.15, "RPBE": -0.15, "PBEsol": -0.14}, "initial-state_part_in_r²SCAN_eV": 0.0, "final-state_part_in_r²SCAN_eV": -0.15}], "in_r²SCAN": {"bader_charge_without_and_with_the_hole_e": [0.12, -0.45], "range_of_the_like_atoms'_initial-state_shifts_from_this_one_eV": [0.0, 0.25], "correction_for_the_hole's_images_already_included_eV": 0.0}}], "agreement_of_the_functionals": {"shifts_whose_sign_they_agree_on": 7, "shifts_whose_sign_they_disagree_on": 0, "other_shifts_within_0.1_eV_of_zero_in_one_or_more": 2, "their_mean_span": "0.13 eV, or 6% of the shifts' mean size"}, "clean_face's_top_atoms'_binding_energies_in_r²SCAN_eV": ["W bonded to 10 W, 0.0 Å deep: 31.16", "W bonded to 14 W, 2.2 Å deep: 31.40"], "structure": {"about": "In Å, with z along the outward normal. The atoms with lines are numbered, and the rest of the species and the slab's nearest atoms follow.", "cell_ang": [[10.951, 0.0, 0.0], [-3.65, 10.325, 0.0], [0.0, 0.0, 20.0]], "atoms": ["Mo1 0.00 0.00 0.00", "Cl2 2.66 0.33 0.20", "O3 -3.02 -0.64 -0.80", "Cl4 0.13 2.44 0.63", "O5 -0.50 -1.84 0.13", "W6 -1.53 0.28 -1.96", "W7 1.29 0.31 -2.07", "W8 -3.30 -2.29 -1.99", "W9 4.01 0.25 -1.96", "W -0.52 -2.34 -1.72", "W -4.31 0.33 -2.01", "W 0.32 2.85 -1.87", "W 2.18 1.60 -4.21", "W -2.41 -1.04 -4.18", "W 0.30 -1.01 -4.18", "W 4.87 -2.32 -2.05", "W -2.39 -4.85 -2.02", "W 3.07 -1.00 -4.19", "W -4.24 -3.60 -4.19", "W -2.44 2.87 -2.03", "W -0.55 1.57 -4.18", "W 4.90 1.57 -4.20", "W 2.19 -2.34 -2.06", "W 3.09 2.90 -2.07", "W -3.31 1.57 -4.18", "W -1.50 -3.60 -4.17", "W 5.80 -1.01 -4.18", "W -5.14 -4.87 -2.03", "W 5.82 2.87 -2.03"]}, "run_times": ["the ground state of a slab in VASP, in PBEsol and then RPBE and then r²SCAN (69 atoms): 4,071 s on 16 vCPUs (AMD EPYC).", "a core hole of a slab in VASP, in PBEsol and then RPBE and then r²SCAN, 9 runs (69 atoms): 3,432 to 11,165 s each on 16 vCPUs (AMD EPYC, Intel Xeon)."]}